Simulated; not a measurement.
{"formula": "SrCO3", "space_group": "Pnma", "property": "point defect", "of": {"defect": "S on O's site", "site": ["O", "4c", 0.0963, 0.25, 0.5894]}, "method": {"name": "r²SCAN supercell at one k-point, searched from several starting structures in PBEsol, relaxed in VASP, given its energies by single points in our DFT code, corrected for its size, and set against HSE06's band edges", "program": "VASP 6.6.1 for the supercells' structures, with our DFT code for their energies, our DFT code for the band edges and the permittivity, and pydefect 0.10.1 for the correction", "known_error": "This sort of defect wasn't checked systematically, but donors' levels deeper than 0.1 eV were 0.4 eV from measured ones on average, and anion vacancies' 0.6 eV, and localised holes were up to 0.8 eV too deep; formation energies were 0.5 eV off for Schottky and Frenkel pairs, nearly all in halides, and a like calculation of neutral oxygen vacancies was 0.8 eV off. All those tests but the oxygen vacancies' had VASP's energies for the supercells, and not our DFT code's. The cells weren't relaxed again in our DFT code, which would usually change the energies only slightly. A capture's relaxation and emission peak are more sensitive to that."}, "notes": ["An electron that might trap itself beside it wasn't sought. Only the nearest neighbours are listed, so longer bonds may be left out. HSE06 often makes so wide a gap too narrow, by a few tenths of an eV or, in the widest, by over 2 eV, so levels may lie further from one edge or both than is given, and one just inside the true gap may be missed. The edges' error also passes into the formation energies of charged states, and of those with a shallow or localised carrier.", "The remaining notes are on the crystal's structure and ground state.", "The gap in r²SCAN is typically 20 to 30% too narrow, by our tests."], "caution": "Some of these results are doubtful; see the notes after them.", "structure": {"cell": {"a": 5.987, "b": 5.114, "c": 8.434}, "sites": [["Sr", "4c", 0.2434, 0.25, 0.0837], ["C", "4c", 0.087, 0.25, 0.7416], ["O", "4c", 0.0963, 0.25, 0.5894], ["O", "8d", 0.0876, 0.0321, 0.8183]], "relaxed_in": "r²SCAN", "starting_structure": "a measured one from the Crystallography Open Database"}, "values": {"host_band_gap_eV": 6.44, "stable_charges": [1, 0], "further_charges_may_be_stable": true, "transition_levels": [{"charges": "+1/0", "above_valence_band_eV": 1.36, "below_conduction_band_eV": 5.08, "kind": "hole localised at the defect"}], "formation_energy_with_fermi_level_at_valence_band_top_eV": {"+1": -0.29, "0": 1.07}, "formation_energy_with_fermi_level_in_mid_gap_eV": 1.07, "growth_for_these_energies": {"favours_the_defect": "most", "chemical_potentials_from_elements_at_0_K_eV": {"S": 0.0, "O": -2.46}, "in_equilibrium_with": ["elemental C", "elemental S", "solid SrS from the Materials Project"]}, "unpaired_electrons": {"+1": 1, "0": 0}, "capture_of_a_carrier": {"charge_before": 1, "captures": "electron", "zero_phonon_line_eV": 5.08, "relaxation_energy_eV": 1.04, "mean_phonon_energy_meV": 75, "huang_rhys_factor": 13.9, "classical_barrier_to_nonradiative_capture_eV": 3.92, "emission_peak_if_radiative_eV": 4.04, "emission_width_at_300_K_eV": 0.69}}, "ground_state": {"method": "r²SCAN", "program": "our DFT code", "energy_above_hull_meV_per_atom": 0, "magnetic_order": "none"}, "notes_on_the_results": {"notes": ["Charges from +2 to −2 were calculated, in a supercell of 80 atoms whose images lie 10.3 Å apart. There, at one mean-value k-point, away from Γ, VASP relaxed 16 defect structures with PBEsol, and then, with r²SCAN, the best at each charge that the defect held. A relaxation stops, often at its first step in the second functional, once it is predicted to gain under 4 meV more in the first or 8 meV in the second, and that gain is counted. One that runs out of steps may have up to 50 meV left. The size correction (after Kumagai and Oba) uses a static permittivity of 6.3 to 7.9 by axis. Of two sites it is on the one that is lowest at a charge of 0, by 0.24 eV in PBEsol. Its other charges were started only there, and on another site its levels may differ.", "Aligned by the mean electrostatic potential, HSE06's valence-band top lies 0.89 eV below r²SCAN's, and its conduction-band bottom 0.46 eV above r²SCAN's, whose gap is 5.09 eV with the supercell's settings. Unless it is said below, a deep level stays put while those edges move, so its depth changes by that edge's shift.", "The formation energies and levels are from single points in our DFT code with r²SCAN, at the same k-point, on the structures that VASP relaxed: the perfect cell's and the defect's at charges of +2, +1, 0, −1 and −2, and also as the trapped hole distorts it. The elements' energies are our DFT code's too, as the chemical potentials are. The structures, the spins, the orbitals that decide which states count and the relaxation that follows a capture are VASP's. So are r²SCAN's own gap and band edges above, and the energy by which the perfect crystal traps a carrier, which therefore compares only roughly with the energies here.", "At the level (+1/0) the hole is localised on a single S (one with 1 C and 3 Sr neighbours). Its energy is taken from the orbital that it empties, in the distorted cell with that orbital filled, since r²SCAN would spread it out, and moves with the valence-band top from r²SCAN to HSE06.", "At a charge of 0, it has 1 C at 1.72 Å, where O had 1 C at 1.29 Å, and lies 0.4 Å off the site. At a charge of −2, it has 1 C at 1.91 Å and 3 Sr at 2.73 to 2.76 Å, where O had 1 C at 1.29 Å and 3 Sr at 2.57 to 2.73 Å, and lies 0.4 Å off the site. At a charge of +1 the defect has the localised hole. 62% of its orbital is on one S, with 16% in all on two O nearby. The S's bond to C, of 1.72 Å, hardly changes, and its 3 bonds to Sr, of 2.82 to 2.86 Å, lengthen by between 0.02 and 0.18 Å.", "At a charge of +1 the defect can capture an electron from the conduction-band bottom, which frees 5.08 eV. The atoms then move, and give 1.04 eV to phonons, so the emission peaks at 4.04 eV. Of that relaxation, 0.46 eV is the correction for the cell's size, mostly for the ions' polarisation beyond it. The motion and its forces are only those within the cell. By the forces that set off that motion, the phonons' mean energy is 75 meV, and so the Huang–Rhys factor is 14. That makes the band 0.66 eV wide at half its height in the cold, and 0.69 eV at 300 K. The two states' parabolas cross 3.9 eV up, which is the classical barrier to capture without light. Any error in HSE06's gap passes into these energies. Stiff modes rule the phonons' mean energy, so the Huang–Rhys factor is a lower bound. The electron is taken from its band's edge, though by this method it first traps itself in this crystal, by 1.21 eV, which would lower the zero-phonon line by as much. In our tests in GaN, this method's emission peaks were 0.15 to 0.9 eV too low.", "At a charge of −2, but for the move of the conduction-band bottom to HSE06's, electrons are bound hardly more deeply than in the perfect crystal, if at all, and may lie on the host. So that charge isn't counted. By this method a hole also traps itself in the perfect crystal, by 0.79 eV, so no more than the rest of its depth binds it to the defect. Whether a charge more negative than 0 is stable isn't known, since that turns on an energy that this method can't give.", "These numbers aren't settled, and are only for information. With the Fermi level at the valence-band top, the formation energy came out at 6.75 eV at a charge of −1 and 11.87 eV at −2. Counted from the valence-band top, the runs put the level (0/−2) at 5.40 eV.", "O₂ is taken as no richer than at 1000 K and 1 bar, and all else is at 0 K. With the Fermi level less than 0.29 eV above the valence-band top its energy is below zero, so it would form until it had pushed the Fermi level back. The supercell's shape and volume were held, and the strain around this S reaches its images, so the formation energies may be too high or too low."]}, "run_times": {"this_property": ["Our DFT code, r²SCAN single point (20 atoms, 36 k-points): 4 s on 4 vCPUs (AMD EPYC).", "Our DFT code, HSE06 single point with band energies (20 atoms, 24 k-points, bands at 1 k-point): 35 s on 16 vCPUs (Intel Xeon).", "Our DFT code, r²SCAN single point with band energies (20 atoms, 90 k-points, bands at 4 k-points): 10 s on 4 vCPUs (AMD EPYC).", "Our DFT code, r²SCAN DFPT Γ-point phonons, permittivity and Born charges with their ground state (20 atoms, 36 k-points, further k-points of its own for the field's response): 32 s on 16 vCPUs (AMD EPYC).", "pydefect, finite-size charge corrections, 23 runs: 2 to 6 s each on 4 vCPUs, summing to 66 s.", "Our DFT code, r²SCAN single point, 7 runs (80 atoms, 1 k-point): from 26 s to 1.9 min (spin-polarised, charged cell) on 4 vCPUs (Intel Xeon), summing to 7.7 min.", "Our DFT code, r²SCAN single point with band energies (20 atoms, 90 k-points, bands at 14 k-points): 33 s on 4 vCPUs (Intel Xeon).", "Its runs, timed or not, include those on the perfect crystal, and any on an element, but not those behind its hull of competing phases."]}}